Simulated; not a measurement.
{"title": "A matched pair for the selective deposition of Ru: Ru(tmm)(CO)₃, with phenol as the inhibitor, on Ru(0001) and on SiOCH", "precursor": "Ru(tmm)(CO)₃ [tricarbonyl(trimethylenemethane)ruthenium]", "inhibitor": "phenol", "series": ["Selective deposition: Ru(tmm)(CO)₃ [tricarbonyl(trimethylenemethane)ruthenium], after each inhibitor, on two surfaces. The first is bare Ru(0001), and the second is methylated amorphous SiO₂ (a model of SiOCH), with 2.8 Si–CH₃ and 1.4 OH per nm²"], "method": "Plane-wave PAW DFT, on periodic slabs. Learned potentials quenched any glass and proposed the poses and paths, and r²SCAN+rVV10 refined the lowest, so it gives the structures, bond lengths and charges. The other functionals' energies are single points on those structures, with hybrids only where the slab has a gap. A lower pose or path may exist, and only a few sorts of first reaction were searched. On a layer those were up to three sorts at what is left of the surface, and one attack on the inhibitor.", "known_errors": "Such calculations failed our test of whether they predict a measured selectivity. A kinetic rule, which we fixed beforehand, turned their energies into a call of growth on one surface, on the other, or with no selectivity. It was right for 22 of 50 published cases (44%), where always saying “no selectivity” is right for 25. Of the 25 selective cases it got 6 and had 3 backwards, and it called 9 of the other 25 selective. Where all the functionals agreed it was right for 19 of 38. On 24 further cases it got 11, as does that same guess. This tests the slabs, the energies and that rule together, and says nothing of any one energy's accuracy. The simpler comparisons of rates that are given here weren't tested themselves, and neither they nor the methods' agreement should be read as a forecast of whether or where a film grows. Each surface is one small, ideal patch, which is taken to stay as it is. A rate is that of the most reactive site that was found, however scarce, so a face with few such sites can seem as reactive as one with many. Steps, grain boundaries, dirt, later reactions, the precursor's decomposition in the gas and the growth of nuclei are left out, so a ratio of first steps' rates isn't a film's selectivity. This method's transition states missed our check against measurements: r²SCAN+rVV10 put 18 of 19, mostly of small molecules on silicon and metals, lower against the gas than experiments do, and was off by 0.38 eV on average (76% of their mean size, or 3.7 decades in a rate at 250 °C), and rev-vdW-DF2 by 0.30 eV (59%). A second check judged r²SCAN+rVV10's mean errors by pass marks that we fixed beforehand. Its measurements are mostly of small molecules, and its desorptions mostly of weakly bound ones, near 200 K. The 55 free-energy barriers to desorption from metals were 22% off, mostly too high, which passes, but is no better than guessing one value for all (rev-vdW-DF2 was 30% off, mostly too low, and misses). Without Au and Ag r²SCAN+rVV10's error is 32%, which would miss. The 31 on bare oxides and graphite were 18% off, which passes (rev-vdW-DF2 was 29% off, and misses). The 20 prefactors of desorption were 1.5 decades off, mostly too high, which only just passes, but is no better than guessing one value for all. The 16 free-energy barriers to a first reaction on metals were 26% off, mostly too low, which misses (rev-vdW-DF2 was 26% off, mostly too low, and misses). The 14 free-energy barriers to a layer's decomposition on metals were 51% off, mostly too high, which misses, and is no better than guessing one value for all (rev-vdW-DF2 was 50% off, and misses). The worst was four times too high, in a perfect layer that left its fragments no free site, and 3 more layers gave no value. The 10 chances that a precursor reacts at a collision were 4.2 decades off, too high in 8, which misses, and is no better than guessing one value for all (rev-vdW-DF2 was 4.0 decades off, too high in 8, and misses). About half of those references are our estimates from the dose that saturates a face, whereas the calculation is for its best site. The 12 chances that H₂ or CH₄ reacts at a collision with a metal were 1.6 decades off, too high in 12, which passes (rev-vdW-DF2 was 1.0 decades off, too high in 10, and passes). The 43 full layers' densities were 27% off, which misses. On metals the outcome was right for 42 of 43 molecules that react on heating, and 18 of 27 that leave whole, which misses. Another 5 of its slowest cases hadn't ended. No rate was checked for a precursor of Mo, Ru or Hf, on a native oxide, or for any precursor on a layer. The SiOCH slab may not be in its lowest form. ", "definitions": "Energies are electronic ones, in eV, with no zero-point term. A binding energy, a top and a reaction energy count from the surface and the molecule apart, and are negative where they lie lower. A reaction's top is its highest saddle, or what stands in for one, and its products may lie higher still. Its barrier is that top above the whole molecule's bound state, as it's given. No barrier was searched between that state and the gas or a path's start, so the desorption barrier is taken as the binding's size. A reaction's values are those of the site where its path was followed, and its product may lie lower at another. A table of the fastest reaction's rates takes each method's own fastest at each temperature. But on a layer each reaction's way in from the gas was followed too, and gives the top where it's the harder step. A star marks what is bound to the surface, and ·H a molecule or ligand that has taken up a hydrogen.", "rates": {"about": "Rates are by transition-state theory, from each named method's energies on r²SCAN+rVV10's structures, with a value for each temperature. The spread is the range of the methods' logarithms. rev-vdW-DF2 and optB88-vdW are close kin, so their agreement shows little. Gases are ideal, with their translation, rigid rotation, symmetry number and spin. Calculated vibrations are r²SCAN+rVV10's harmonic ones, of the whole molecule and of the surface's light atoms that it engages. A small imaginary one counts as real, and any under 50 cm⁻¹ is raised to that. Estimated vibrations come from a rule of ours, which turns a gas's rigid motions into soft vibrations and is fitted to calculated ones, so their prefactors are only typical ones. On 919 calculated states, most of them outside that fit, it misses the free energy's thermal part by 12% on average (about 13-fold in a rate at 280 °C), and by far more with bulky ligands, so it's shifted to match a like calculated state where there is one. For a bulky precursor that is bonded or reacting on an insulator's layer, that shift instead comes from fits of ours to how tightly its structure is held, made on about 4,000 calculated states. With each face left out in turn, they miss those states' thermal part by 5% on average (about threefold in a rate at 250 °C). They're less sure in the most crowded states, and at a top that is no saddle. On a conductor's layer the same fits are used, and are less sure, since they were made on insulators. They're corrected there by half of their mean miss on the clean face, for that precursor or else for others. Every site is taken to cover 0.2 nm², to match the calculated one, to ignore its neighbours and to trap each molecule that strikes it while it's empty. Desorption follows from that by detailed balance. “At once” marks a constant over kT/h, about 10¹³ s⁻¹, where this theory fails and no spread is given. A reaction's rate is how fast an unreacted site is converted for good, if that were its only reaction. A product can fall back until its by-product leaves, or until a further step uses it up, which is assumed to take a second. Only the time that a site spends unreacted is counted, so a rate can exceed that step's. An H atom that splits off an arriving molecule on a metal is assumed not to return. The rate includes the wait for a molecule, so it can't exceed the collisions, and methods that all reach that limit may still differ on the barrier. Tunnelling, other conformers and a weakly bound molecule's free gliding are left out, so the spread isn't the whole error. These are single steps on an ideal face, and not rates of growth.", "celsius": [150, 250, 350], "pressures_Pa": {"precursor": 10, "inhibitor": 100}}, "surfaces": {"Ru(0001)": {"is": "bare Ru(0001)", "work_function_eV": {"r²SCAN+rVV10": 5.15}}, "SiOCH": {"is": "methylated amorphous SiO₂ (a model of SiOCH), with 2.8 Si–CH₃ and 1.4 OH per nm²", "note": "This is one patch of 1.5 nm² of one glass, whose sites differ from each other and from other patches'. It has strained small rings, and hollows about 5 Å deep. Its methyls are all on top, where a real low-k film also has them inside, and often pores.", "slab's_band_edges_from_the_vacuum_eV": {"r²SCAN+rVV10": {"highest_filled": -7.73, "lowest_empty": -1.43}, "HSE06-D3(BJ)": {"highest_filled": -8.57, "lowest_empty": -1.24}}}}, "precursor_on_the_clean_surfaces": {"Ru(0001)": {"cell": "1.01 nm², 64 atoms before the gas, 3×3 k-points and 540 eV", "doubts": ["Some of these results are doubtful; see the notes after them."], "whole_molecule": {"held_by": "10 bonds between its C and the face's Ru, 3 bonds between its Ru and the face's Ru and 1 bond between its O and the face's Ru", "shortest_distances_Å": {"its C to the face's Ru": 2.0, "its Ru to the face's Ru": 2.66, "its O to the face's Ru": 2.19}, "its_most_stretched_bond": "Ru–C, by 61%", "bader_charge_of_the_bound_molecule_e": -1.39, "binding_energy_eV": {"r²SCAN+rVV10": -4.17, "rev-vdW-DF2": -3.54, "optB88-vdW": -3.2, "spread": "0.97 eV (23%)"}, "vibrations": "calculated", "desorption": {"log10_prefactor_per_second_at_250_C": 18.9, "log10_rate_constant_per_second": {"r²SCAN+rVV10": [-32.3, -22.5, -15.8], "rev-vdW-DF2": [-24.7, -16.3, -10.7], "optB88-vdW": [-20.7, -13.1, -8.0], "spread": [11.6, 9.4, 7.8]}}}, "fastest_reaction_by_r²SCAN+rVV10_at_250_C": {"equation": "Ru(tmm)(CO)₃ → C₇H₅O₃Ru* + H*, by C–H scission", "doubts": ["Its top is the highest structure on the lowest way through all that DFT's search calculated, and may be no true saddle.", "Some of these results are doubtful; see the notes after them."], "sort": "scission of one of its C–H bonds", "lengths_at_its_top_Å": {"C–H, parting": 1.57}, "bader_charge_of_the_gas's_atoms_at_its_end_e": -1.74, "barrier_eV": {"r²SCAN+rVV10": 0.26, "rev-vdW-DF2": 0.26, "optB88-vdW": 0.31, "spread": "0.05 eV (19%)"}, "top_eV": {"r²SCAN+rVV10": -3.91, "rev-vdW-DF2": -3.27, "optB88-vdW": -2.89, "spread": "1.02 eV (26%)"}, "reaction_energy_eV": {"r²SCAN+rVV10": -4.55, "rev-vdW-DF2": -3.88, "optB88-vdW": -3.49, "spread": "1.06 eV (23%)"}, "vibrations": "calculated", "log10_prefactor_per_second_at_250_C": 13.1, "notes_on_the_results": {"doubts": ["An approximate top stands in for its transition state, so its rate is rough."]}}, "log10_rate_of_the_fastest_reaction_per_site_per_second": {"r²SCAN+rVV10": [4.2, 4.2, 4.1], "rev-vdW-DF2": [4.2, 4.2, 4.1], "optB88-vdW": [4.2, 4.2, 4.1], "spread": [0.0, 0.0, 0.0]}, "other_reactions": [{"equation": "Ru(tmm)(CO)₃ → Ru(tmm)(CO)₂* + CO*", "doubts": ["Some of these results are doubtful; see the notes after them."], "r²SCAN+rVV10": {"reaction_energy_eV": -4.26}, "notes_on_the_results": {"doubts": ["At 250 °C its product mostly falls back.", "Its top has no imaginary vibration among the atoms that were moved, so it's very flat, or needs more of the face to move.", "Its reaction energy is that of a lower form of the product, to which no way was calculated."]}}], "notes_on_the_results": {"doubts": ["The bound molecule has a bond far longer than in the gas (Ru–C, by 61%), so it's only loosely called whole. Its binding, and the barriers that count from it, are those of a molecule that has already opened or partly come apart."]}}, "SiOCH": {"cell": "1.45 nm², 109 atoms before the gas, 1×1 k-points and 540 eV", "whole_molecule": {"held_by": "1 hydrogen bond between its O and the face's H", "shortest_distances_Å": {"its O to the face's H": 2.1}, "bader_charge_of_the_bound_molecule_e": 0.0, "binding_energy_eV": {"r²SCAN+rVV10": -0.62, "rev-vdW-DF2": -0.55, "optB88-vdW": -0.78, "HSE06-D3(BJ)": -0.7, "ωB97M-V": -0.64, "spread": "0.23 eV (37%)"}, "vibrations": "calculated", "desorption": {"log10_prefactor_per_second_at_250_C": 17.4, "log10_rate_constant_per_second": {"r²SCAN+rVV10": [11.4, 12.6, "at once"], "rev-vdW-DF2": [12.3, "at once", "at once"], "optB88-vdW": [9.5, 11.0, 12.0], "HSE06-D3(BJ)": [10.5, 11.8, 12.7], "ωB97M-V": [11.2, 12.4, "at once"], "spread": [2.8, null, null]}}}, "fastest_reaction_by_r²SCAN+rVV10_at_250_C": {"equation": "O–H* + Ru(tmm)(CO)₃ → O–Ru(CO)₃(tmm·H)*", "doubts": ["Some of these results are doubtful; see the notes after them."], "sort": "addition of the face's O–H to its tmm ligand and its Ru", "lengths_at_its_top_Å": {"O–H, parting": 0.99, "H–C, forming": 1.87, "Ru–O, forming": 2.7}, "bader_charge_of_the_gas's_atoms_at_its_end_e": 0.73, "barrier_eV": {"r²SCAN+rVV10": 1.07, "rev-vdW-DF2": 1.01, "optB88-vdW": 1.0, "HSE06-D3(BJ)": 1.14, "ωB97M-V": 1.27, "spread": "0.27 eV (25%)"}, "top_eV": {"r²SCAN+rVV10": 0.46, "rev-vdW-DF2": 0.47, "optB88-vdW": 0.22, "HSE06-D3(BJ)": 0.44, "ωB97M-V": 0.63, "spread": "0.41 eV (89%)"}, "reaction_energy_eV": {"r²SCAN+rVV10": -0.94, "rev-vdW-DF2": -0.77, "optB88-vdW": -1.09, "HSE06-D3(BJ)": -0.95, "ωB97M-V": -1.05, "spread": "0.32 eV (34%)"}, "vibrations": "calculated", "log10_prefactor_per_second_at_250_C": 13.0, "notes_on_the_results": {"doubts": ["By r²SCAN+rVV10 at 250 °C its product mostly falls back, so its rate rests on the assumed further step, and would be higher if that is quicker.", "Its saddle is very loose, or another motion's.", "Its reaction energy is that of a lower form of the product, to which no way was calculated."]}}, "log10_rate_of_the_fastest_reaction_per_site_per_second": {"r²SCAN+rVV10": [-6.7, -6.1, -7.2], "rev-vdW-DF2": [-6.9, -7.6, -8.6], "optB88-vdW": [-4.0, -4.6, -6.1], "HSE06-D3(BJ)": [-6.5, -6.0, -7.2], "ωB97M-V": [-8.8, -7.3, -6.6], "spread": [4.8, 3.0, 2.5]}, "other_reactions": [{"equation": "Ru(tmm)(CO)₃ → Ru(tmm)(CO)₂* + CO", "r²SCAN+rVV10": {"reaction_energy_with_the_by_product_in_the_gas_eV": 1.17}}]}}, "inhibitor_on_the_clean_surfaces": {"Ru(0001)": {"cell": "1.01 nm², 64 atoms before the gas, 3×3 k-points and 540 eV", "whole_molecule": {"held_by": "4 bonds between its C and the face's Ru", "shortest_distances_Å": {"its C to the face's Ru": 2.16}, "its_most_stretched_bond": "C–C, by 4%", "bader_charge_of_the_bound_molecule_e": -0.35, "binding_energy_eV": {"r²SCAN+rVV10": -2.93, "rev-vdW-DF2": -2.48, "optB88-vdW": -2.23, "spread": "0.70 eV (24%)"}, "vibrations": "calculated", "desorption": {"log10_prefactor_per_second_at_250_C": 18.4, "log10_rate_constant_per_second": {"r²SCAN+rVV10": [-16.4, -9.8, -5.2], "rev-vdW-DF2": [-11.1, -5.5, -1.6], "optB88-vdW": [-8.1, -3.0, 0.4], "spread": [8.3, 6.8, 5.6]}}}, "fastest_reaction_by_r²SCAN+rVV10_at_250_C": {"equation": "phenol → OPh* + H*, by O–H scission", "doubts": ["Some of these results are doubtful; see the notes after them."], "sort": "scission of its O–H bond", "lengths_at_its_top_Å": {"O–H, parting": 1.3}, "bader_charge_of_the_gas's_atoms_at_its_end_e": -1.01, "barrier_eV": {"r²SCAN+rVV10": 0.41, "rev-vdW-DF2": 0.37, "optB88-vdW": 0.39, "spread": "0.04 eV (10%)"}, "top_eV": {"r²SCAN+rVV10": -2.51, "rev-vdW-DF2": -2.12, "optB88-vdW": -1.84, "spread": "0.67 eV (27%)"}, "vibrations": "calculated", "log10_prefactor_per_second_at_250_C": 12.8, "notes_on_the_results": {"doubts": ["Its reaction energy is that of a lower form of the product, to which no way was calculated."]}}, "log10_rate_of_the_fastest_reaction_per_site_per_second": {"r²SCAN+rVV10": [5.4, 5.4, 5.3], "rev-vdW-DF2": [5.4, 5.4, 5.3], "optB88-vdW": [5.4, 5.4, 5.3], "spread": [0.0, 0.0, 0.0]}, "other_reactions": [{"equation": "phenol → C₆H₅O* + H*, by C–H scission"}]}, "SiOCH": {"cell": "1.45 nm², 109 atoms before the gas, 1×1 k-points and 540 eV", "whole_molecule": {"held_by": "1 hydrogen bond between its O and the face's H and 1 hydrogen bond between its H and the face's O", "shortest_distances_Å": {"its O to the face's H": 1.91, "its H to the face's O": 2.01}, "bader_charge_of_the_bound_molecule_e": 0.02, "binding_energy_eV": {"r²SCAN+rVV10": -0.84, "rev-vdW-DF2": -0.8, "optB88-vdW": -1.02, "HSE06-D3(BJ)": -0.93, "ωB97M-V": -0.89, "spread": "0.22 eV (26%)"}, "vibrations": "calculated", "desorption": {"log10_prefactor_per_second_at_250_C": 17.5, "log10_rate_constant_per_second": {"r²SCAN+rVV10": [8.8, 10.5, 11.6], "rev-vdW-DF2": [9.3, 10.9, 11.9], "optB88-vdW": [6.6, 8.7, 10.1], "HSE06-D3(BJ)": [7.7, 9.6, 10.8], "ωB97M-V": [8.2, 10.0, 11.2], "spread": [2.7, 2.2, 1.8]}}}, "fastest_reaction_by_r²SCAN+rVV10_at_250_C": {"equation": "phenol → OPh* + H*, by O–H scission, opening one of the face's Si–O bonds", "doubts": ["Some of these results are doubtful; see the notes after them."], "sort": "scission of its O–H bond", "lengths_at_its_top_Å": {"O–H, parting": 1.21, "O–Si, parting": 1.85, "H–O, forming": 1.21, "O–Si, forming": 1.83}, "bader_charge_of_the_gas's_atoms_at_its_end_e": -0.15, "barrier_eV": {"r²SCAN+rVV10": 1.17, "rev-vdW-DF2": 1.22, "optB88-vdW": 1.27, "HSE06-D3(BJ)": 1.19, "ωB97M-V": 1.24, "spread": "0.10 eV (9%)"}, "top_eV": {"r²SCAN+rVV10": 0.34, "rev-vdW-DF2": 0.42, "optB88-vdW": 0.25, "HSE06-D3(BJ)": 0.26, "ωB97M-V": 0.35, "spread": "0.17 eV (50%)"}, "vibrations": "calculated", "log10_prefactor_per_second_at_250_C": 12.5, "notes_on_the_results": {"doubts": ["By r²SCAN+rVV10 at 250 °C its product mostly falls back, so its rate rests on the assumed further step, and would be higher if that is quicker."]}}, "log10_rate_of_the_fastest_reaction_per_site_per_second": {"r²SCAN+rVV10": [-3.7, -5.0, -5.7], "rev-vdW-DF2": [-6.2, -7.1, -6.0], "optB88-vdW": [-3.6, -5.2, -4.4], "HSE06-D3(BJ)": [-2.9, -4.6, -5.6], "ωB97M-V": [-3.8, -4.5, -5.5], "spread": [3.3, 2.6, 1.6]}, "other_reactions": [{"equation": "OH* + phenol → OPh* + H₂O", "r²SCAN+rVV10": {"reaction_energy_with_the_by_product_in_the_gas_eV": -0.26}}]}}, "inhibitor_layers": {"Ru(0001)": {"form": "a layer of C₆H₅O from phenol, held by C–Ru and O–Ru bonds (phenol → C₆H₅O* + ½ H₂)", "molecules_in_the_cell": 4, "molecules_per_nm2": 2.5, "height_Å": 2.6, "bonds_to_the_face": {"O–Ru": {"for_each_molecule": 1.0, "mean_Å": 2.12}, "C–Ru": {"for_each_molecule": 5.2, "mean_Å": 2.29}}, "share_of_the_face_hidden_from_above": 0.9, "widest_opening_from_above_Å": 1.5, "widest_opening_with_one_missing_Å": 4.9, "energy_of_adding_the_first_eV": {"r²SCAN+rVV10": -3.11, "rev-vdW-DF2": -2.7, "optB88-vdW": -2.52, "spread": "0.59 eV (19%)"}}, "SiOCH": {"form": "a layer of C₆H₅O and H from phenol, held by O–Si bonds, in which each molecule has opened one of the face's own bonds (phenol → C₆H₅O* + H*)", "doubts": ["Some of these results are doubtful; see the notes after them."], "molecules_in_the_cell": 5, "molecules_per_nm2": 3.4, "height_Å": 4.0, "bonds_to_the_face": {"O–Si": {"for_each_molecule": 1.0, "mean_Å": 1.64}}, "share_of_the_face_hidden_from_above": 0.9, "widest_opening_from_above_Å": 1.4, "widest_opening_with_one_missing_Å": 3.8, "face's_protons_left_in_the_cell": {"O–H": 7}, "energy_of_adding_the_first_eV": {"r²SCAN+rVV10": -1.46, "rev-vdW-DF2": -1.36, "optB88-vdW": -1.57, "HSE06-D3(BJ)": -1.5, "ωB97M-V": -1.49, "spread": "0.21 eV (14%)"}, "notes_on_the_results": {"doubts": ["By r²SCAN+rVV10 this form wouldn't be taken up in 100 s at 100 Pa and then stay for a second, between 100 and 300 °C, so the layer may not form.", "Its first molecule's energy is -1.46 eV in r²SCAN+rVV10, where the separate calculation of its reactions on the clean face gave -0.87, at another site or in another pose or cell.", "The layer with a hole lies 1.6 eV above the best packing of as many molecules, and one of its face's atoms is 5.0 Å from its place on the clean face. So the hole may be more reactive than a site that was never filled."]}}}, "precursor_on_a_full_layer": {"Ru(0001)": {"cell": "1.57 nm², with 148 atoms in the slab and its layer, 2×2 k-points and a cutoff of 540 eV", "whole_molecule": {"held_by": "no bond or hydrogen bond, going by distances", "shortest_distances_Å": {"its H to an inhibitor's O": 2.3}, "height_of_its_Ru_above_the_undisturbed_layer's_highest_heavy_atom_Å": 3.8, "bader_charge_of_the_bound_molecule_e": -0.01, "binding_energy_eV": {"r²SCAN+rVV10": -0.63, "rev-vdW-DF2": -0.51, "optB88-vdW": -0.7, "spread": "0.19 eV (30%)"}, "vibrations": "estimated", "desorption": {"log10_prefactor_per_second_at_250_C": 17.6, "log10_rate_constant_per_second": {"r²SCAN+rVV10": [11.4, 12.6, "at once"], "rev-vdW-DF2": [12.8, "at once", "at once"], "optB88-vdW": [10.5, 11.9, 12.8], "spread": [2.3, null, null]}}}, "fastest_reaction_by_r²SCAN+rVV10_at_250_C": {"equation": "[C₆H₅O]* + Ru(tmm)(CO)₃ → [C₆H₅O]Ru(tmm)(CO)₂* + CO, where the inhibitor's group is in square brackets", "sort": "an attack at a lone pair of the inhibitor's O", "lengths_at_its_top_Å": {"Ru–C, parting": 2.94, "Ru–O, forming": 3.04}, "barrier_eV": {"r²SCAN+rVV10": 1.83, "rev-vdW-DF2": 1.82, "optB88-vdW": 1.73, "spread": "0.10 eV (5%)"}, "top_eV": {"r²SCAN+rVV10": 1.21, "rev-vdW-DF2": 1.31, "optB88-vdW": 1.03, "spread": "0.28 eV (23%)"}, "reaction_energy_with_the_by_product_in_the_gas_eV": {"r²SCAN+rVV10": 0.92, "rev-vdW-DF2": 1.05, "optB88-vdW": 0.81, "spread": "0.24 eV (26%)"}, "desorption_barrier_of_the_by_product_eV": {"r²SCAN+rVV10": 0.19, "rev-vdW-DF2": 0.17, "optB88-vdW": 0.23, "spread": "0.06 eV (32%)"}, "vibrations": "estimated", "log10_prefactor_per_second_at_250_C": 12.9}, "log10_rate_of_the_fastest_reaction_per_site_per_second": {"r²SCAN+rVV10": [-13.0, -12.1, -10.3], "rev-vdW-DF2": [-16.0, -13.1, -11.1], "optB88-vdW": [-12.7, -10.4, -8.8], "spread": [3.3, 2.7, 2.3]}, "other_reactions": [{"equation": "Ru(tmm)(CO)₃ → C₇H₅O₃Ru* + H*, by C–H scission", "r²SCAN+rVV10": {"top_eV": 1.52, "reaction_energy_eV": 0.9}}]}, "SiOCH": "It wasn't calculated, since this layer isn't shown to stay at any of these temperatures, by any of the methods."}, "precursor_on_a_layer_with_one_molecule_missing": {"Ru(0001)": {"cell": "1.57 nm², with 136 atoms in the slab and its layer, 2×2 k-points and a cutoff of 540 eV", "not_searched": ["No further reaction was searched, since in the learned potential the precursor reacts freely with the face itself."], "whole_molecule": {"held_by": "bonding of its C to the face's Ru, bonding of its Ru to the face's Ru and bonding of its O to the face's Ru", "shortest_distances_Å": {"its C to the face's Ru": 1.95}, "height_of_its_Ru_above_the_undisturbed_layer's_highest_heavy_atom_Å": 0.1, "bader_charge_of_the_bound_molecule_e": -1.42, "binding_energy_eV": {"r²SCAN+rVV10": -4.0, "rev-vdW-DF2": -3.44, "optB88-vdW": -3.35, "spread": "0.65 eV (16%)"}, "vibrations": "estimated", "desorption": {"log10_prefactor_per_second_at_250_C": 20.0, "log10_rate_constant_per_second": {"r²SCAN+rVV10": [-27.3, -18.2, -12.1], "rev-vdW-DF2": [-20.6, -12.8, -7.6], "optB88-vdW": [-19.5, -12.0, -6.9], "spread": [7.8, 6.2, 5.2]}}}, "fastest_reaction_by_r²SCAN+rVV10_at_250_C": {"equation": "Ru(tmm)(CO)₃ → Ru(tmm)(CO)₂* + CO*", "doubts": ["Some of these results are doubtful; see the notes after them."], "sort": "scission of its Ru–CO bond", "lengths_at_its_top_Å": {"Ru–C, parting": 2.62}, "barrier_eV": {"r²SCAN+rVV10": 0.25, "rev-vdW-DF2": 0.26, "optB88-vdW": 0.28, "spread": "0.03 eV (12%)"}, "top_eV": {"r²SCAN+rVV10": -3.75, "rev-vdW-DF2": -3.18, "optB88-vdW": -3.07, "spread": "0.68 eV (18%)"}, "reaction_energy_eV": {"r²SCAN+rVV10": -3.79, "rev-vdW-DF2": -3.27, "optB88-vdW": -3.19, "spread": "0.60 eV (16%)"}, "vibrations": "estimated", "log10_prefactor_per_second_at_250_C": 12.8, "notes_on_the_results": {"doubts": ["By r²SCAN+rVV10 at 250 °C its product mostly falls back, so its rate rests on the assumed further step, and would be higher if that is quicker, as when its parts move apart on the metal or one of them desorbs."]}}, "log10_rate_of_the_fastest_reaction_per_site_per_second": {"r²SCAN+rVV10": [-2.3, -1.8, -1.5], "rev-vdW-DF2": [-1.8, -1.4, -1.2], "optB88-vdW": [-1.6, -1.2, -1.0], "spread": [0.7, 0.6, 0.5]}}, "SiOCH": "It wasn't calculated, since this layer isn't shown to stay at any of these temperatures, by any of the methods."}, "comparison": {"about": "These are calculated steps on ideal slabs, and no forecast of whether or where a film grows, even where the methods agree. A rule that we built on such steps called 22 of 50 published cases of selective deposition rightly (44%), where always saying “no selectivity” gets 25. What follows comes from the same states as the rates above. The precursor's uptake is how often an empty site gains it for at least a second. Where the bound molecule stays that long, every collision is assumed to count, less any that a calculated saddle before that state turns back. Otherwise it's the collisions times the chance of its likeliest reaction that leaves its central atom there. It has a range where a product can fall back or carry that atom off, or where the whole molecule, if it ignored its neighbours, would fill most sites but leaves within a second, as the further step that uses that state up takes a second or no time. Where r²SCAN+rVV10 has a by-product leave within that second, its calculated exit is the further step, and gives no range. By our own criterion the inhibitor stays where a lone molecule takes the layer's form within 100 s at 100 Pa, and then can't return to the gas within a second. A form that loses an H to a metal, or an acidic one to a bare metallic nitride's N or a metal's adsorbed O (whose hop to the metal is assumed), stays instead unless it's over 0.2 eV uphill in free energy, with that H adsorbed or gone as H₂ at 0.1 Pa, and always where we lack the H's energy. The layer is then taken to be complete, unless heat removes one of its molecules, or takes one over the top of a scission on a metal (other than a β hydrogen's), within a second, which may only thin it, and the precursor then has no rate. Nor has it where a form that wouldn't last crosses such a top, or loses one of two fragments other than H, sooner than it returns to the gas. Otherwise, where no form stays the surface is taken to be clean, though a few molecules may still break there, and where only another form does, whose layer wasn't calculated, the precursor has no rate. A layer is full by our own cut-off on what a further molecule gains, and a missing molecule's site is as it was before the inhibitor came. Further bonds, cross-links and reactions of a molecule's leftover ligands are left out, and only a few sorts of loss were searched. A form that has given off a by-product is assumed not to return, though on a hydroxylated oxide it might, by taking a neighbouring OH's proton.", "the_inhibitor's_fate": {"Ru(0001)": {"note": "These leave out its decomposition, which has no calculated rate.", "r²SCAN+rVV10": ["stays unless it decomposes", "stays unless it decomposes", "stays unless it decomposes"], "rev-vdW-DF2": ["stays unless it decomposes", "stays unless it decomposes", "stays unless it decomposes"], "optB88-vdW": ["stays unless it decomposes", "stays unless it decomposes", "stays unless it decomposes"]}, "SiOCH": {"r²SCAN+rVV10": ["doesn't stay by the paths that were found", "doesn't stay by the paths that were found", "doesn't stay by the paths that were found"], "rev-vdW-DF2": ["doesn't stay by the paths that were found", "doesn't stay by the paths that were found", "doesn't stay by the paths that were found"], "optB88-vdW": ["doesn't stay by the paths that were found", "has no known fate (its layer's energies and a lone molecule's disagree)", "has no known fate (its layer's energies and a lone molecule's disagree)"], "HSE06-D3(BJ)": ["doesn't stay by the paths that were found", "doesn't stay by the paths that were found", "has no known fate (its layer's energies and a lone molecule's disagree)"], "ωB97M-V": ["doesn't stay by the paths that were found", "doesn't stay by the paths that were found", "doesn't stay by the paths that were found"]}}, "log10_of_the_precursor's_uptake_on_Ru(0001)_over_that_on_SiOCH": {"without the inhibitor": {"r²SCAN+rVV10": [11.0, 10.3, "8.9 to 11.4"], "rev-vdW-DF2": [11.2, "9.9 to 11.8", "9.0 to 12.7"], "optB88-vdW": [8.2, "7.5 to 8.8", "7.0 to 10.2"], "spread": [3.0, 3.0, 2.5]}}, "at_250_C": {"the inhibitor": "By r²SCAN+rVV10, on Ru(0001) the inhibitor stays unless it decomposes, and on SiOCH it doesn't stay by the paths that were found. On Ru(0001) no rate is given for the layer's loss by heat or H₂. By optB88-vdW, on SiOCH it has no known fate (its layer's energies and a lone molecule's disagree). The film's own surface is like Ru(0001), so in this model further doses of the inhibitor would fare on the film as they do there.", "without the inhibitor": "By r²SCAN+rVV10, on Ru(0001) the precursor binds by 4.2 eV and stays, and is assumed to be taken up at every collision, which is an upper limit, as any barrier on its way in is left out. On Ru(0001) its bound state already has a bond far longer than in the gas, and so is partly reacted. On SiOCH the precursor is taken up by reacting (O–H* + Ru(tmm)(CO)₃ → O–Ru(CO)₃(tmm·H)*), at about 10^-6 s⁻¹. On SiOCH that reaction may have an easier way than the one that is given, so the rate may be too low. Its calculated uptake is at least tenfold faster on Ru(0001) by all 3 methods."}}, "run_times": {"about": "Measured hours of all the calculations that this pair draws on, most of which other records share. A card is a GPU.", "programs": ["dft", "dft", "PET-MAD-S 1.6.0", "simple-dftd3 1.7"], "r²SCAN+rVV10": {"core_hours": 1086.09}, "rev-vdW-DF2": {"core_hours": 216.75}, "optB88-vdW": {"core_hours": 200.26}, "HSE06-D3(BJ)": {"core_hours": 25.13, "card_hours": 0.05}, "ωB97M-V": {"core_hours": 65.26, "card_hours": 0.1}, "searches, and other runs": {"core_hours": 418.32, "card_hours": 0.23}}}